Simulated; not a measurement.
{"formula": "ZrSeS", "space_group": "P3m1", "property": "electric field gradients and quadrupole couplings", "method": {"name": "r²SCAN+rVV10", "program": "dft", "known_error": "In our tests on 74 crystals, 83 quadrupole couplings of various elements lay typically 10% from the measured ones, and within 25% four times in five, though small ones can be far off."}, "notes": ["The gradients are for atoms at rest. Vzz is the tensor's principal value of largest size. A coupling is the size of eQVzz/h, for the isotope's tabulated quadrupole moment Q (Stone, IAEA, INDC(NDS)-0833, 2021)."], "caution": "The crystal's structure or ground state is in some doubt; see the notes after the results.", "values": {"sites": {"Zr": {"Vzz_1e21_V_per_m2": -1.09, "asymmetry": 0.0, "isotope": "91Zr", "quadrupole_coupling_size_MHz": 4.64, "highest_NQR_line_MHz": 1.39}, "Se": {"Vzz_1e21_V_per_m2": -1.32, "asymmetry": 0.0}, "S": {"Vzz_1e21_V_per_m2": 0.38, "asymmetry": 0.0, "Vzz_axis": "along c", "isotope": "33S", "quadrupole_coupling_size_MHz": 0.633, "highest_NQR_line_MHz": 0.316}}}, "structure": {"cell": {"a": 3.731, "c": 6.029}, "sites": [["Zr", "1a", 0, 0, 0], ["Se", "1b", "1/3", "2/3", 0.2686], ["S", "1c", "2/3", "1/3", 0.7697]], "relaxed_in": "r²SCAN+rVV10", "starting_structure": "a calculated one from the Materials Project"}, "ground_state": {"method": "r²SCAN+rVV10", "program": "dft", "energy_above_hull_meV_per_atom": 0, "magnetic_order": "none"}, "notes_on_the_results": {"notes": ["By Löwdin's projections, S's p orbital along the axis of Vzz holds 1.55 electrons, and the two across it 1.55 each on average. These counts move charge from anions to cations, so they compare only between sites with like neighbours, and to about 0.03 electron. In our tests an imbalance of under 0.2 electron followed the gradient poorly.", "The remaining notes are on the crystal's structure and ground state.", "At its size, the gap in r²SCAN+rVV10 is typically 20 to 40% too narrow, by our tests, and can be under half the real one."]}, "run_times": {"this_property": ["r²SCAN+rVV10 single point with electric field gradients (3 atoms, 600 k-points): 16 s on 4 vCPUs (Intel Xeon).", "r²SCAN+rVV10 single point (3 atoms, 600 k-points): 8 s on 4 vCPUs (AMD EPYC).", "Together these used 96 vCPU-seconds."]}}